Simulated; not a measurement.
{"formula": "Mn4CrTe8", "space_group": "C2/m", "property": "band gap", "method": {"name": "HSE06, without phonons or spin–orbit coupling", "program": "dft", "known_error": "In our tests HSE06 left no gap in two magnets that are measured to have one of about 1 eV or more."}, "notes": ["The calculation keeps the crystal's symmetry, so it could miss a gap that needs orbitals or charges to order, or atoms to pair.", "The remaining notes are on the crystal's structure and ground state.", "r²SCAN+rVV10 can give a metal moments that are too large, or that the real one lacks, and can choose the wrong order."], "values": {"band_gap_eV": 0.0}, "structure": {"cell": {"a": 12.102, "b": 7.995, "c": 9.091, "beta": 130.74}, "sites": [["Mn", "4g", 0, 0.2668, 0], ["Mn", "4i", 0.2661, 0, 0.5118], ["Cr", "2c", 0, 0, 0.5], ["Te", "4i", 0.0308, 0, 0.8282], ["Te", "4i", 0.4472, 0, 0.168], ["Te", "8j", 0.2065, 0.2489, 0.6711]], "relaxed_in": "r²SCAN+rVV10", "starting_structure": "a calculated one, made by putting other elements into a structure from the Materials Project or the Crystallography Open Database and relaxing it with the learned potential PET-OMat"}, "ground_state": {"method": "r²SCAN+rVV10", "program": "dft", "energy_above_hull_meV_per_atom": 10, "band_gap_eV": 0.0, "band_gap_with_spin_orbit_eV": 0.0, "magnetic_order": "ferromagnetic"}, "notes_on_the_results": {"notes": ["Neither spin has a gap at the Fermi level in HSE06."]}, "run_times": {"this_property": ["HSE06 single point with band energies (13 atoms, 45 k-points, bands at 12 k-points, spin-polarised): 1.8 min on 16 vCPUs (AMD EPYC).", "HSE06 single point with band energies (13 atoms, 45 k-points, bands at 12 k-points, spin-polarised): 86 s on 32 vCPUs (AMD EPYC).", "PBEsol+U single point, 6 runs (13 atoms, 2×2×2 k-mesh, spin-polarised): 11 to 17 s each on 4 vCPUs (AMD EPYC), summing to 87 s.", "PBEsol+U search for the lowest filling of the orbitals (13 atoms, 2×2×2 k-mesh, spin-polarised, light settings): 28 s on 4 vCPUs (AMD EPYC).", "Together these used 82 vCPU-minutes."]}}